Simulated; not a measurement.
{"formula": "Zr3Hg", "space_group": "Pm-3n", "property": "plasma frequency and Fermi velocity", "method": {"name": "r²SCAN", "program": "Our DFT code and BoltzTraP2 26.3.1", "known_error": "In our tests on 28 metals, its plasma frequencies missed the measured ones by 13% in the median and were mostly too high, most of all in the magnets Fe and FeSn, at 1.7 and 2.6 times the measured."}, "notes": ["BoltzTraP2 interpolated the bands from 140 irreducible k-points. The sums over the Fermi surface are at 300 K, without spin–orbit coupling. The plasma frequency is Drude's, unscreened. All electrons are taken to have one mean free path λ, which isn't calculated. Correlations that make electrons heavier are left out."], "caution": "The crystal's structure or ground state is in some doubt; see the notes after the results.", "values": {"plasma_frequency_eV": 3.46, "rms_fermi_velocity_1e5_m_per_s": 3.74, "resistivity_times_mean_free_path_1e-16_ohm_m2": 16.5}, "structure": {"cell": {"a": 5.584}, "sites": [["Zr", "6c", 0.25, 0, 0.5], ["Hg", "2a", 0, 0, 0]], "relaxed_in": "r²SCAN", "starting_structure": "a measured one from the Crystallography Open Database"}, "ground_state": {"method": "r²SCAN", "program": "our DFT code", "energy_above_hull_meV_per_atom": 0, "magnetic_order": "none"}, "notes_on_the_results": {"notes": ["On their own k-mesh, these sums have 0.71 states per eV and atom at the Fermi level.", "The remaining notes are on the crystal's structure and ground state.", "Only estimates put some other structures of this formula higher, so one may still be lower. They rest partly on a stored DFT result in VASP's r²SCAN+D4, shifted by a fit to the scale of our DFT code's r²SCAN, and partly on a structure that a learned potential relaxed, and DFT didn't."]}, "run_times": {"this_property": ["Our DFT code, r²SCAN single point with band energies, 3 runs (8 atoms, 256 k-points): from 12 s (bands at 28 k-points) to 13 s (bands at 140 k-points) on 4 vCPUs (AMD EPYC), summing to 37 s.", "Our DFT code, r²SCAN single point with band energies, 2 runs (8 atoms, 256 k-points, bands at 320 k-points): 11 to 12 s each on 16 vCPUs (AMD EPYC).", "BoltzTraP2, band interpolation and Boltzmann transport, 3 runs (8 atoms): from 4 s (8 bands, 28 irreducible k-points) to 5 s (10 bands, 140 irreducible k-points) on 4 vCPUs (AMD EPYC), summing to 13 s.", "Together these used 9.5 vCPU-minutes."]}}